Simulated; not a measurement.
{"formula": "Cs3Bi2Br9", "space_group": "P-3m1", "property": "point defect", "of": {"defect": "Se on Br's site", "site": ["Br", "3e", 0.5, 0, 0]}, "method": {"name": "HSE06 supercell at one k-point, with the atoms held where r²SCAN+rVV10 left them after a search in PBEsol, and corrected for its size", "program": "VASP 6.6.1, with our DFT code for the band gap and the permittivities, and pydefect 0.10.1 for the correction"}, "notes": ["Only the nearest neighbours are listed, so longer bonds may be left out.", "In such a compound of Bi, HSE06's gap may be too wide as well as too narrow, and the levels' depths err with it.", "The remaining notes are on the crystal's structure and ground state.", "Without spin–orbit coupling, the gap in r²SCAN+rVV10 of a compound of Pb, Bi or Po can be far wider than the real one, as it is in PbTe and Bi₂Te₃.", "With spin–orbit coupling a gap in r²SCAN+rVV10 is usually too narrow, so it needn't be nearer the real one than the gap without."], "caution": "Some of these results are doubtful; see the notes after them.", "structure": {"cell": {"a": 7.896, "c": 9.798}, "sites": [["Cs", "1a", 0, 0, 0], ["Cs", "2d", "1/3", "2/3", 0.336], ["Bi", "2d", "1/3", "2/3", 0.8068], ["Br", "3e", 0.5, 0, 0], ["Br", "6i", 0.1638, 0.8362, 0.6593]], "relaxed_in": "r²SCAN+rVV10", "starting_structure": "a measured one from the Crystallography Open Database"}, "values": {"host_band_gap_eV": 3.13, "stable_charges": [1, -1], "further_charges_may_be_stable": true, "transition_levels": [{"charges": "+1/-1", "above_valence_band_eV": 1.01, "below_conduction_band_eV": 2.13}]}, "ground_state": {"method": "r²SCAN+rVV10", "program": "our DFT code", "energy_above_hull_meV_per_atom": 0, "magnetic_order": "none"}, "notes_on_the_results": {"notes": ["Charges from +3 to −1 were calculated, in a supercell of 56 atoms whose images lie 9.8 Å apart. There, at one mean-value k-point, away from Γ, VASP relaxed 20 defect structures with PBEsol, and then, with r²SCAN+rVV10, the best at each charge that the defect held. A relaxation stops, often at its first step in the second functional, once it is predicted to gain under 4 meV more in the first or 8 meV in the second, and that gain is counted. One that runs out of steps may have up to 50 meV left. The size correction (after Kumagai and Oba) uses a static permittivity taken as 9.5 to 9.7 by axis. In our DFT code's perturbation theory with r²SCAN a polar vibration is too near zero in frequency to fix the permittivity, and that vibration is taken as real and very soft. Of two sites it is on the one that is lowest at a charge of −1, by 0.11 eV in PBEsol. Its other charges were started only there, and on another site its levels may differ.", "VASP then ran HSE06 on five of the defect's structures and on the perfect cell, with the atoms held. Those are the states that were stable in r²SCAN or might become so, and the hybrid hasn't tested any other charge. The valence-band top is the perfect cell's highest level, moved by r²SCAN's step from its k-point to the true top, and the gap of 3.1 eV is HSE06's by our DFT code. These values leave out spin–orbit coupling, which narrows the ground state's gap by 0.85 eV.", "As the Fermi level rises through the gap, the defect's charge goes from +1 to −1. (+1/−1) lies 1.01 eV above the valence-band top and 2.13 eV below the conduction-band bottom. It takes more than one electron at once, but there the charge 0 lies 0.01 eV higher, so near that a negative U isn't shown.", "Counting from the valence-band top, the study from r²SCAN+rVV10's energies, in the same gap, has (+1/0) at 0.75 eV; (0/−1) at 0.95 eV.", "At a charge of −1, it has 2 Bi at 2.72 Å and 3 Cs at 3.74 to 3.91 Å, where Br had 2 Bi at 2.96 Å and 4 Cs at 3.95 to 4.00 Å (of which 1 Cs is now 4.59 Å away), and lies 0.4 Å off the site. At a charge of +1, it has 2 Br at 2.51 to 2.84 Å, 2 Bi at 2.91 to 2.95 Å and 2 Cs at 4.11 Å, where Br had 2 Bi at 2.96 Å and 4 Cs at 3.95 to 4.00 Å (of which 2 Cs are now 4.30 to 4.55 Å away), and one Br atom has moved 2.1 Å towards the defect's site.", "At a charge of +3 at least one starting structure didn't settle, or rearranged the whole cell, and is left out.", "Another form of this crystal is 4 meV per atom lower, so this one may be unstable to a distortion that this supercell can't hold."], "on_the_method": {"known_error": "Only two deep acceptors' levels were checked, which were 0.06 and 0.13 eV deeper than measured."}}, "run_times": {"this_property": ["Our DFT code, r²SCAN single point, 2 runs (14 atoms): 8 s (18 k-points) and 23 s (100 k-points) on 4 vCPUs (AMD EPYC).", "Our DFT code, r²SCAN single point with band energies (14 atoms, 18 k-points, bands at 45 k-points): 11 s on 16 vCPUs (AMD EPYC).", "Our DFT code, r²SCAN single point with band energies (14 atoms, 18 k-points, bands at 15 k-points): 18 s on 4 vCPUs (AMD EPYC).", "Our DFT code, HSE06 single point with band energies (14 atoms, 18 k-points, bands at 2 k-points): 85 s on 16 vCPUs (Intel Xeon).", "Our DFT code, r²SCAN single point with band energies (14 atoms, 36 k-points, bands at 4 k-points): 14 s on 4 vCPUs (Intel Xeon).", "Our DFT code, r²SCAN DFPT Γ-point phonons, permittivity and Born charges with their ground state (14 atoms, 36 k-points, further k-points of its own for the field's response): 56 s on 16 vCPUs (Intel Xeon).", "pydefect, finite-size charge corrections, 25 runs: 2 to 3 s each on 4 vCPUs, summing to 52 s.", "Its runs, timed or not, include those on the perfect crystal, and the semilocal search for the defect's structures."]}}